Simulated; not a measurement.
{"formula": "BaNb3Te3", "space_group": "P2_1/m", "property": "band gap", "method": {"name": "HSE06, without phonons or spin–orbit coupling", "program": "dft", "known_error": "In our tests HSE06 left no gap in two magnets that are measured to have one of about 1 eV or more."}, "notes": ["The calculation keeps the crystal's symmetry, so it could miss a gap that needs orbitals or charges to order, or atoms to pair.", "Spin–orbit coupling, which is left out, can open a gap in a partly filled 4d or 5d shell.", "An atomic sphere holds only a third to three quarters of a 4d or 5d ion's spin."], "caution": "The crystal's structure or ground state is in some doubt; see the notes after the results.", "values": {"band_gap_eV": 0.0, "sizes_of_the_largest_moments_within_atomic_spheres_μB": {"Nb": 0.39}}, "structure": {"cell": {"a": 9.57, "b": 4.79, "c": 9.671, "beta": 119.37}, "sites": [["Ba", "2e", 0.1667, 0.25, 0.323], ["Nb", "2e", 0.3788, 0.25, 0.0294], ["Nb", "2e", 0.4587, 0.25, 0.8008], ["Nb", "2e", 0.6968, 0.25, 0.1611], ["Te", "2e", 0.1171, 0.25, 0.6907], ["Te", "2e", 0.5756, 0.25, 0.3843], ["Te", "2e", 0.8043, 0.25, 0.9293]], "relaxed_in": "r²SCAN+rVV10", "starting_structure": "a guess, made by putting other elements into another crystal's structure, and relaxing or resizing it with learned potentials"}, "ground_state": {"method": "r²SCAN+rVV10", "program": "dft", "energy_above_hull_meV_per_atom": 0, "band_gap_eV": 0.0, "band_gap_with_spin_orbit_eV": 0.0, "magnetic_order": "antiferromagnetic", "kind_of_order_is_decided_in_this_method": false}, "notes_on_the_results": {"notes": ["The remaining notes are on the crystal's structure and ground state.", "The magnetic order is undecided, since the lowest states are too close to rank with confidence. DFT often gives a metal weak moments that the real one lacks, so this one's may not be real."]}, "run_times": {"this_property": ["HSE06 single point with band energies (28 atoms, 18 k-points, bands at 11 k-points, spin-polarised): 2.7 min on 32 vCPUs (AMD EPYC).", "PBEsol+U single point, 6 runs (28 atoms, 6 k-points, spin-polarised): 14 to 39 s each on 4 vCPUs (AMD EPYC), summing to 2.8 min.", "PBEsol+U search for the lowest filling of the orbitals (28 atoms, 6 k-points, spin-polarised, light settings): 7.3 min on 16 vCPUs (AMD EPYC).", "PBEsol+U single point, 2 runs (28 atoms, 6 k-points, spin-polarised): 1.8 to 1.9 min each on 4 vCPUs (AMD EPYC).", "HSE06 single point (28 atoms, 18 k-points, spin-polarised): 1.8 min on 32 vCPUs (AMD EPYC).", "Together these used 4.8 vCPU-hours."]}}